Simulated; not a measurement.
{"subject": "Segregation of Si to the coincidence interface of Mo(110) with two sheets of graphene", "series": ["Guests at the coincidence interface of Mo(110) with two sheets of graphene, in which the guest changes", "Si at the interfaces of Mo (bcc), in which the other material or the faces that meet changes"], "method": "Plane-wave PAW r²SCAN+rVV10, at a cutoff of 450 eV, with no spin–orbit coupling, zero-point energy or entropy. The periodic cell has 184 sites and one guest for every 1.12 nm² of the interface, 10.4 Å from its images. Its size is fixed, and its second interface, whose atoms are held, is 13.3 Å away across the Mo. The learned potential PET-MAD proposed forms at the interface from 152 starts. r²SCAN+rVV10 relaxed 8 of those forms, mostly the likeliest to be lowest. The perfect crystal, in a cell of 128 sites, was searched likewise. The starts had the guest both on sites and in holes, and an atom that it replaces goes to the perfect crystal. A guest beside a vacancy wasn't tried, and a large one may lie lower there. Nor was it tried on the sites of the C or inside that, where it may lie lower. Relaxations ran to 0.015 eV/Å, looser than the program's default, on 4 k-points with a Gaussian smearing of 0.25 eV. Each energy is a single point on 28 k-points, at a smearing of 0.15 eV, with a search for lower electronic states, extrapolated to no smearing. In those the program solves a few k-points and interpolates to the rest, which isn't its default, and the search's trials take a coarser mesh. The other cells' meshes are about as dense. The other methods are such single points on r²SCAN+rVV10's lowest structures, scaled to their own volume of Mo: rev-vdW-DF2 (390 eV, lengths × 1.0015) and RPBE+D4 (390 eV, lengths × 0.9959). Neighbours are an element's atoms up to 1.25 times as far as its nearest. A segregation energy is a form's energy less that of the guest's lowest form in the perfect crystal, so a negative one means that the interface binds it. Whether the guest would dissolve or precipitate isn't tested.", "known_errors": "In our tests on 6 cases at interfaces, twice the area moved the lowest segregation energy by 0.04 eV on average (8% of the mean size, and at most 0.11 eV), and the change in the work of separation by 0.07 eV on average (8% of the mean size, and at most 0.18 eV). Harder searches on other potentials found a form over 0.05 eV lower, in the bulk or at the interface, in none of 20 random cases, and on the faces in 4 of 20. None of those tests had a compound wire or SiO2. ", "lab_check": "Too few measurements could be compared to pass or fail our segregation energies at interfaces. Against the only one, a loosely measured enthalpy at Al's interface with Al₂O₃, r²SCAN bound the guest too weakly, by 57% of the measured size.", "clean_interface": {"method": "r²SCAN+rVV10", "surface_cells_of_wire_and_partner": [16, 22], "angle_between_their_shortest_lattice_vectors_deg": 6.2, "wire_strain_percent": 0, "partner_principal_strains_percent": [-0.1, -2.6], "wire_thickness_A": 13.3, "partner_thickness_A": 5.9, "wire_atoms_in_a_full_layer": 16, "wire_atoms_added_at_the_interface": 0, "wires_outer_layers": [{"atoms": 16, "spacing_from_the_partners_first_layer_A": 2.43}], "pairs_across_the_interface": {"Mo-C": {"shortest_A": 2.25, "within_2.76_A": {"pairs_per_nm2": 33.1, "mean_A": 2.51}}}, "work_of_separation_J_m2": 0.99, "work_of_parting_one_layer_within_the_wire_J_m2": 6.68, "found_by": "learned potentials' searches over translations and the number of the wire's atoms, with the lowest forms relaxed in r²SCAN+rVV10. The orientation and termination were chosen, and the interface was kept sharp."}, "doubts": ["Some of these results are doubtful; see the notes after them."], "in_the_perfect_crystal": [{"form": "in place of Mo", "r²SCAN+rVV10": {"site_without_the_guest": {"neighbours": "14 Mo at a mean 2.90 Å", "Voronoi_volume_A3": 15.5}, "guest_to_neighbours_A": {"Mo": [2.73, 2.73, 2.73, 2.73, 2.73, 2.73, 2.73, 2.73, 3.11, 3.11, 3.11, 3.11, 3.11, 3.11]}, "guest_Voronoi_volume_A3": 15.5, "largest_move_of_the_host_A": 0.04, "guest_Bader_charge_e": -0.55, "guest_Hirshfeld_moment_muB": 0.0}, "rev-vdW-DF2": {"guest_Hirshfeld_moment_muB": 0.0}, "RPBE+D4": {"guest_Hirshfeld_moment_muB": 0.0}}], "at_the_interface": [{"form": "in place of Mo, 1.2 Å from the plane (the roomiest site)", "such_places_per_nm2": 0.89, "r²SCAN+rVV10": {"site_without_the_guest": {"neighbours": "10 Mo at a mean 2.86 Å and 10 C at a mean 3.43 Å", "Voronoi_volume_A3": 16.6}, "guest_to_neighbours_A": {"Mo": [2.59, 2.6, 2.7, 2.7, 2.71, 2.72, 2.95, 2.96, 3.09, 3.14], "C": [3.31, 3.34, 3.35, 3.39, 3.53, 3.54, 3.79, 3.81, 3.83, 3.85, 4.14]}, "guest_Voronoi_volume_A3": 16.7, "largest_move_of_the_host_A": 0.12, "guest_Bader_charge_e": -0.51, "guest_Hirshfeld_moment_muB": 0.0, "segregation_energy_eV": -1.11}, "rev-vdW-DF2": {"guest_Hirshfeld_moment_muB": 0.0}, "RPBE+D4": {"guest_Hirshfeld_moment_muB": 0.0}}, {"form": "in place of Mo, 1.2 Å from the plane", "such_places_per_nm2": 0.89, "r²SCAN+rVV10": {"site_without_the_guest": {"neighbours": "10 Mo at a mean 2.86 Å and 9 C at a mean 3.31 Å", "Voronoi_volume_A3": 16.4}, "guest_to_neighbours_A": {"Mo": [2.58, 2.61, 2.7, 2.71, 2.71, 2.73, 2.94, 2.96, 3.08, 3.12], "C": [3.28, 3.29, 3.34, 3.42, 3.48, 3.59, 3.72, 3.73, 3.84, 3.95, 4.05]}, "guest_Voronoi_volume_A3": 16.6, "largest_move_of_the_host_A": 0.17, "guest_Bader_charge_e": -0.51, "guest_Hirshfeld_moment_muB": 0.0, "segregation_energy_eV": -1.1}}, {"form": "in place of Mo, 1.2 Å from the plane", "such_places_per_nm2": 0.89, "r²SCAN+rVV10": {"site_without_the_guest": {"neighbours": "5 C at a mean 2.86 Å and 10 Mo at a mean 2.89 Å", "Voronoi_volume_A3": 15.6}, "guest_to_neighbours_A": {"Mo": [2.57, 2.59, 2.69, 2.7, 2.71, 2.72, 2.92, 2.97, 3.07, 3.13], "C": [3.17, 3.26, 3.28, 3.41, 3.52, 3.56, 3.61, 3.71, 3.81]}, "guest_Voronoi_volume_A3": 16.4, "largest_move_of_the_host_A": 0.37, "guest_Bader_charge_e": -0.5, "guest_Hirshfeld_moment_muB": 0.0, "segregation_energy_eV": -0.95}}, {"form": "in place of Mo, 1.3 Å from the plane (the tightest site)", "such_places_per_nm2": 0.89, "r²SCAN+rVV10": {"site_without_the_guest": {"neighbours": "3 C at a mean 2.43 Å and 10 Mo at a mean 2.87 Å", "Voronoi_volume_A3": 14.2}, "guest_off_that_site_A": 0.31, "guest_to_neighbours_A": {"Mo": [2.49, 2.51, 2.65, 2.65, 2.65, 2.67, 2.88, 2.88], "C": [2.81, 2.83, 3.17, 3.22, 3.22, 3.24]}, "guest_Voronoi_volume_A3": 14.5, "largest_move_of_the_host_A": 0.45, "guest_Bader_charge_e": -0.4, "guest_Hirshfeld_moment_muB": 0.0, "segregation_energy_eV": -0.14}}], "lowest_form": {"segregation_energy_eV": {"r²SCAN+rVV10": -1.11, "rev-vdW-DF2": -1.05, "RPBE+D4": -0.9}, "agreement": "The methods agree on the sign. In r²SCAN+rVV10, rev-vdW-DF2 and RPBE+D4 the interface binds the guest. They span 0.21 eV, or 19% of the largest."}, "cohesion": {"method": "The cell is parted between its two materials by 13 Å of vacuum, with a dipole correction, and relaxed. The change in the work of separation is the guest's energy on the faces less that in its lowest form at the interface (Rice and Wang's measure), so a positive one strengthens it and a negative one embrittles it. This is ideal brittle parting, with no plasticity, and it matters only as far as the guest gathers there. r²SCAN+rVV10 relaxed 12 of the potential's forms on the faces. The two materials stay joined at the cell's second interface.", "lab_check": "This sort missed its lab check, of the sign of a guest's effect on adhesion. With the guest in the lowest form that counted on either face, r²SCAN (in some cases r²SCAN+rVV10) had the right sign in 12 of 13 cases where it lowers a measured adhesion, and in 6 of 11 where it raises one (3 of 11 before we found values on oxides' faces unsound, and stopped counting them). With the guest kept on the wire's face those were 9 of 13 and 9 of 11. Most of the measurements are loose, and a bare face can be far more reactive than a real one.", "doubts": ["Some of these results are doubtful; see the notes after them."], "with_the_guest_on_the_face_of_the_wire": {"form": "in place of Mo, in the outermost plane of the face of Mo", "r²SCAN+rVV10": {"site_without_the_guest": {"neighbours": "10 Mo at a mean 2.86 Å"}, "guest_to_neighbours_A": {"Mo": [2.7, 2.7, 2.71, 2.71, 2.72, 2.72, 3.06, 3.06, 3.08, 3.08]}, "largest_move_of_the_host_A": 0.07, "guest_Bader_charge_e": -0.6, "guest_Hirshfeld_moment_muB": 0.0, "change_in_work_function_eV": -0.02, "segregation_energy_eV": -1.31}, "rev-vdW-DF2": {"guest_Hirshfeld_moment_muB": 0.0}, "RPBE+D4": {"guest_Hirshfeld_moment_muB": 0.0}, "change_in_work_of_separation_eV_per_guest": {"r²SCAN+rVV10": -0.19, "rev-vdW-DF2": -0.15, "RPBE+D4": -0.21}, "at_this_coverage": {"r²SCAN+rVV10": {"J_m2": -0.03, "percent_of_the_clean_work": -2.8}}, "agreement": "The methods agree on the sign. In r²SCAN+rVV10, rev-vdW-DF2 and RPBE+D4 it lowers the work of separation of the interface. They span 0.06 eV, or 29% of the largest."}, "with_the_guest_on_the_face_of_the_other_material": {"form": "added, 2.2 Å beyond the outermost plane of the face of C", "r²SCAN+rVV10": {"guest_to_neighbours_A": {"C": [2.18, 2.19]}, "largest_move_of_the_host_A": 1.31, "guest_Bader_charge_e": 0.42, "guest_Hirshfeld_moment_muB": 1.1, "change_in_work_function_eV": 0.24, "segregation_energy_eV": 4.63}, "rev-vdW-DF2": {"guest_Hirshfeld_moment_muB": 1.0}, "RPBE+D4": {"guest_Hirshfeld_moment_muB": 1.05}, "change_in_work_of_separation_eV_per_guest": {"r²SCAN+rVV10": 5.75, "rev-vdW-DF2": 5.33, "RPBE+D4": 5.71}, "at_this_coverage": {"r²SCAN+rVV10": {"J_m2": 0.82, "percent_of_the_clean_work": 83.2}}, "agreement": "The methods agree on the sign. In r²SCAN+rVV10, rev-vdW-DF2 and RPBE+D4 it raises the work of this parting, which isn't the easiest. They span 0.42 eV, or 7% of the largest."}, "notes_on_the_results": {"doubts": ["The host's moves on the faces count from a stored cell, which moves by up to 0.4 Å with no guest.", "In RPBE+D4, on the faces, the program questioned a state or an energy (dispersion_reference_change)."]}}, "structure": {"about": "The lowest form at the interface, relaxed in r²SCAN+rVV10, in Å, from the guest outwards. The interface is normal to z.", "cell": [[1.815, 10.267, 0.0], [-9.982, 5.133, 0.0], [1.536, -0.864, 19.158]], "atoms": "Si 0.00 0.00 0.00; Mo -0.91 -1.29 -2.06; Mo 0.93 1.31 -2.05; Mo -2.69 0.00 0.14; Mo 2.69 0.02 0.16; Mo -0.89 2.56 0.10; Mo 0.89 -2.56 0.18; Mo 1.79 -1.26 -1.98; Mo -1.77 1.29 -1.99; Mo -1.80 -2.50 0.18; Mo 1.80 2.56 0.19; C -0.52 -1.13 3.07; C -1.49 -0.13 2.98; C 0.86 -0.83 3.13; C 1.26 0.50 3.11; C 0.28 1.50 3.18; C -1.10 1.20 3.14; C -0.90 -2.44 2.76; C -2.81 -0.41 2.54; C 1.82 -1.82 2.84; C 2.60 0.79 2.73; C 0.67 2.82 2.95; C -2.06 2.20 2.92; Mo 0.00 0.01 -4.25; Mo 0.01 -3.84 -1.98; Mo -3.62 -1.26 -2.04; Mo 3.62 1.28 -2.02; Mo -0.01 3.86 -1.99; C 1.42 -3.14 2.65; C 0.06 -3.45 2.65; C -3.22 -1.75 2.35; C -2.25 -2.76 2.51; C 3.18 -1.53 2.59; C 3.58 -0.19 2.56; Mo -3.59 2.56 0.17; Mo 3.61 -2.53 0.16; C 2.99 2.12 2.50; C 2.01 3.12 2.59; C -3.81 0.58 2.41; C -3.42 1.91 2.59; C -0.30 3.83 2.92; C -1.66 3.53 2.90; Mo 0.91 -2.56 -4.25; Mo 2.73 0.00 -4.25; Mo -2.73 0.01 -4.25; Mo -0.91 2.58 -4.24; Mo -2.72 -3.85 -1.98; Mo 2.70 3.86 -2.01; Mo 2.72 -3.83 -2.04; Mo 4.54 -1.27 -2.01; Mo -4.53 1.31 -2.02; Mo -2.72 3.87 -2.01; Mo -4.56 -2.51 0.10; Mo 4.54 2.55 0.10; Mo -0.89 -5.12 0.23; Mo -1.81 -2.56 -4.23; Mo 1.82 2.57 -4.24; C 2.38 -4.15 2.38; C -0.36 -4.79 2.53; C 4.17 -2.53 2.41; Mo 5.45 0.00 0.12; Mo 1.83 -5.18 0.13; C -2.67 -4.10 2.52; Mo -1.79 5.21 0.19; C 4.98 0.10 2.39; C 4.38 2.44 2.34; C -4.61 -2.07 2.33; C 0.10 5.14 2.63; C -4.41 2.90 2.46; C -2.62 4.53 2.61; C 3.78 -3.86 2.30; C 5.38 1.44 2.26; Mo 3.62 -2.55 -4.23; Mo -3.62 2.58 -4.23; C -0.47 0.18 6.13; C 0.53 -0.82 6.21; C 1.98 -5.48 2.38; C 0.60 -5.81 2.40; C -4.01 4.24 2.45; C -1.86 -0.13 6.06; C -0.07 1.52 6.20; C 1.92 -0.52 6.12; C 0.13 -2.15 6.10; C -2.26 -1.46 5.89; C 2.32 0.81 6.08; C 1.33 1.81 6.19; C -1.27 -2.45 6.02; C -2.85 0.86 5.93; Mo -0.91 -1.28 -6.46; Mo 0.91 1.29 -6.46; C -1.06 2.52 6.08; Mo -4.53 -2.56 -4.24; Mo 4.53 2.58 -4.24; Mo 0.91 5.14 -4.23; C -2.22 5.86 2.49; C 2.89 -1.53 5.93; Mo 4.53 -5.08 0.09; C -3.61 -1.75 5.52; Mo -1.82 1.29 -6.45; Mo 1.82 -1.28 -6.46; C 1.12 -3.15 6.02; Mo 1.81 -5.12 -4.24; Mo -1.81 5.14 -4.23; Mo -5.45 0.01 -4.25; C -2.45 2.21 6.08; C 2.50 -2.86 5.83; C -4.19 0.57 5.57; C 1.73 3.15 6.09; C -4.58 -0.75 5.36; C 3.70 1.13 6.03; C 4.78 -4.87 2.32; C -0.67 3.85 6.09; C -1.68 -3.79 5.98; C 4.26 -1.23 5.90; C 0.73 4.15 6.16; C -4.01 -3.08 5.50; C 2.97 -6.49 2.22; Mo 0.00 -3.84 -6.46; Mo 0.01 3.85 -6.45; Mo -3.63 -1.28 -6.46; C 0.72 -4.49 5.99; C 4.67 0.12 5.91; Mo 3.63 1.29 -6.47; C 4.10 2.46 5.85; C -3.41 3.22 5.93; C 3.12 3.45 5.97; C 3.45 -3.85 5.54; Mo 3.63 -6.40 -2.06; Mo -3.62 6.42 -2.04; C -0.68 -4.78 6.06; C -1.64 4.86 5.89; C 4.38 -6.20 2.22; C -3.20 6.87 2.31; Mo -2.72 -3.85 -6.46; Mo 4.53 -1.27 -6.47; Mo 2.72 -3.84 -6.47; C -3.00 4.56 5.85; Mo -2.74 3.86 -6.46; Mo -4.55 1.29 -6.46; Mo 2.73 3.86 -6.47; Mo -4.54 5.14 -4.24; C 5.22 -2.24 5.80; C 3.05 -5.18 5.48; C 4.83 -3.56 5.54; C 1.70 -5.47 5.82; C 5.44 2.76 5.48; C 6.02 0.44 5.74; Mo -0.28 0.39 8.37; C -1.24 6.19 5.78; Mo 0.62 -2.17 8.35; Mo 0.00 0.00 -8.65; Mo 2.41 0.45 8.34; Mo -3.02 0.44 8.28; Mo -2.13 -2.13 8.30; Mo -1.17 2.96 8.34; Mo 1.53 3.01 8.35; Mo -0.91 2.57 -8.64; C 4.02 -6.18 5.32; Mo -2.75 -0.01 -8.67; Mo 0.90 -2.56 -8.69; Mo 2.72 0.00 -8.72; Mo 3.34 -2.12 8.27; Mo -1.82 -2.57 -8.68; Mo 1.84 2.58 -8.69; C -3.57 6.89 5.46; Mo -3.90 2.98 8.26; Mo -1.20 -4.70 8.33; Mo 1.55 -4.73 8.28; Mo 5.15 0.43 8.25; Mo 4.26 2.96 8.26; Mo -3.66 2.57 -8.68; Mo 3.61 -2.56 -8.71; Mo 3.63 -6.41 -6.47; Mo -3.64 6.43 -6.47; Mo -4.82 -2.14 8.34; Mo -4.54 -2.58 -8.69; Mo 0.93 5.15 -8.69; Mo -2.11 5.53 8.26; Mo 4.55 2.57 -8.72; Mo -1.82 5.14 -8.65; Mo 1.81 -5.12 -8.70; Mo -5.46 -0.01 -8.69; Mo 4.26 -4.71 8.33; Mo -4.54 5.14 -8.72"}, "notes_on_the_results": {"doubts": ["In RPBE+D4, at the interface, the program questioned a state or an energy (dispersion_reference_change)."]}, "run_times": ["r²SCAN+rVV10 stresses of the perfect crystal, for its lattice, in the DFT code (1 atoms): 11 s on 16 vCPUs (AMD EPYC).", "relaxations with the learned potential PET-MAD, which propose the guest's sites, 3 runs (128 to 184 atoms): 90 to 1,094 s each on 16 vCPUs (AMD EPYC).", "r²SCAN+rVV10 relaxation, 19 runs (128 to 185 atoms): 210 to 2,837 s each on 8 vCPUs (AMD EPYC, Intel Xeon).", "r²SCAN+rVV10 single point, with a search for lower electronic states, in the DFT code (128 atoms): 28 s on one H200.", "r²SCAN+rVV10 single point, with a search for lower electronic states, in the DFT code, 5 runs (128 to 184 atoms): 498 to 2,464 s each on 16 vCPUs (AMD EPYC, Intel Xeon).", "rev-vdW-DF2 stresses of the perfect crystal, for its lattice, in the DFT code (1 atoms): 12 s on 16 vCPUs (AMD EPYC).", "rev-vdW-DF2 single point, with a search for lower electronic states, in the DFT code, 2 runs (128 atoms): 175 to 220 s each on 16 vCPUs (Intel Xeon).", "RPBE+D4 stresses of the perfect crystal, for its lattice, in the DFT code (1 atoms): 9 s on 16 vCPUs (AMD EPYC).", "RPBE+D4 single point, with a search for lower electronic states, in the DFT code, 2 runs (128 atoms): 245 to 310 s each on 16 vCPUs (AMD EPYC, Intel Xeon).", "r²SCAN+rVV10 single point, with a search for lower electronic states, in the DFT code, 4 runs (184 to 185 atoms): 36 to 90 s each on one H100.", "rev-vdW-DF2 single point, with a search for lower electronic states, in the DFT code, 5 runs (184 to 185 atoms): 27 to 44 s each on one H100.", "RPBE+D4 single point, with a search for lower electronic states, in the DFT code, 5 runs (184 to 185 atoms): 24 to 38 s each on one H100.", "r²SCAN+rVV10 relaxation, 22 runs (184 to 185 atoms): 21 to 103 s each on one H100."]}